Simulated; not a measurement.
{"formula": "Tl3TiF6", "space_group": "Immm", "property": "band gap and magnetic moments under pressure", "method": {"name": "r²SCAN+U (U = 1.4 eV on Ti), from cells of slightly less and more volume with the shape and atoms relaxed, at 0 K", "program": "dft", "known_error": "In our tests of r²SCAN on nine mostly stiff crystals without moments, the gap's dE/d ln V was on average 1.0 eV from the measured one and its dE/dP 7 meV per GPa, though a soft crystal's error per GPa can be many times that, and those tests say nothing of a magnet's slopes."}, "notes": ["The slopes leave out spin–orbit coupling, which can change them.", "The remaining notes are on the crystal's structure and ground state.", "In our tests on five chlorides and bromides, the gap in r²SCAN with a U was up to 1.5 eV too narrow. We have tested no fluoride, whose gap may be several eV too narrow.", "With spin–orbit coupling a gap in r²SCAN+U is usually too narrow, so it needn't be nearer the real one than the gap without.", "r²SCAN+U can choose the wrong magnetic order, or give one to a crystal that really has none.", "A U can give moments to a compound with one d electron that really has none, as it does the metal SrVO₃, and VO₂, whose ions really pair.", "With a U, an order of the d orbitals can distort a crystal far more than it really does."], "caution": "Some of these results are doubtful; see the notes after them.", "values": {"gap_slope_with_pressure_meV_per_GPa": -22.2, "gap_slope_with_log_volume_eV": 0.66, "least_direct_gap_slope_with_log_volume_eV": 0.66, "log_moment_slope_with_log_volume": 0.02, "hydrostatic_bulk_modulus_GPa": 29.8}, "structure": {"cell": {"a": 5.97, "b": 7.056, "c": 9.308}, "sites": [["Tl", "2a", 0, 0, 0], ["Tl", "4j", 0.5, 0, 0.2869], ["Ti", "2c", 0.5, 0.5, 0], ["F", "4i", 0, 0, 0.2856], ["F", "8n", 0.2518, 0.3158, 0]], "relaxed_in": "r²SCAN+U (U = 1.4 eV on Ti)", "starting_structure": "a calculated one from the Materials Project"}, "ground_state": {"method": "r²SCAN+U", "program": "dft", "energy_above_hull_meV_per_atom": 51, "band_gap_eV": 1.21, "band_gap_with_spin_orbit_eV": 1.01, "magnetic_order": "ferromagnetic", "kind_of_order_is_decided_in_this_method": false}, "notes_on_the_results": {"notes": ["With 2% less and more volume (steps of 0.02 in ln V), and the shape and atoms relaxed, in the same magnetic order, the pressure changes by +0.64 and −0.55 GPa, which is a bulk modulus of 29.8 GPa. Each 1% of volume changes a by 0.20%, b by 0.45% and c by 0.35%.", "The r²SCAN+U gap changes by −16 meV when squeezed and by +11 meV when stretched, so dE/d ln V is 0.66 eV and dE/dP is −22.2 meV per GPa.", "The gap stays direct, so the least direct gap has nearly the same slope.", "The integral of the spin density's size, which is 0.11 μB per atom, changes by −0.04% when squeezed and by +0.04% when stretched, so d ln m/d ln V is 0.02. The net moment doesn't change.", "A small strain leads to a lower energy, so the structure may be unstable, and these results are for it with its symmetry kept.", "A slope of under 1 eV in the volume is within the method's error, so even its sign is unsure.", "The remaining notes are on the crystal's structure and ground state.", "The crystal's relaxation began in space group Fm-3m with 10 atoms in the primitive cell, and didn't keep that symmetry.", "Another structure of this formula, one from the Materials Project in space group Immm too but with its atoms arranged differently, lies 6 meV per atom below the crystal.", "The magnetic order is undecided, since the lowest states are too close to rank with confidence."]}, "run_times": {"this_property": ["r²SCAN+U relaxation in a fixed cell, 6 runs (10 atoms, 192 k-points, spin-polarised): from 7 s (1 step) to 17 s (4 steps) on 16 vCPUs (AMD EPYC), summing to 75 s.", "r²SCAN+U single point with band energies, 3 runs (10 atoms, 192 k-points, spin-polarised): from 10 s (bands at 40 k-points) to 14 s (bands at 60 k-points) on 16 vCPUs, summing to 37 s.", "Together these used 30 vCPU-minutes."]}}